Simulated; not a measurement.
{"formula": "Zr2WB6", "space_group": "P6/mmm", "property": "Bader charges", "method": {"name": "r²SCAN, with Bader's analysis of the density", "program": "our DFT code", "known_error": "In our tests on over 100 crystals, our DFT code's and VASP's mean charges of an element differed by 0.01 e in the median, and by about 0.3 e at most, in perchlorates, where our DFT code's match a calculation with all the electrons."}, "notes": ["A Bader charge is not an oxidation state: in a salt it's usually smaller, and in an alloy it also counts how the atoms share the space.", "Our own script averages the atoms' charges, and gives any maximum of the density on a bond between two like atoms of a non-metal or metalloid to those atoms.", "Electrons between the atoms, as in an electride, count as an atom's unless the density has a maximum there.", "The values leave out spin–orbit coupling.", "The remaining notes are on the crystal's structure and ground state.", "The magnetic orders were compared without spin–orbit coupling, which is strong on W, and can change which is lowest.", "r²SCAN can give a metal moments that are too large, or that the real one lacks, and can choose the wrong order."], "caution": "The crystal's structure or ground state is in some doubt; see the notes after the results.", "structure": {"cell": {"a": 5.379, "c": 3.487}, "sites": [["Zr", "2c", "1/3", "2/3", 0], ["W", "1a", 0, 0, 0], ["B", "6k", 0.3278, 0, 0.5]], "relaxed_in": "r²SCAN", "starting_structure": "a calculated one from the Alexandria database"}, "values": {"mean_charges_e": {"Zr": 1.64, "W": 0.99, "B": -0.71}, "mean_basin_volumes_Å3": {"Zr": 11.3, "W": 13.6, "B": 8.5}}, "ground_state": {"method": "r²SCAN", "program": "our DFT code", "energy_above_hull_meV_per_atom": 99, "magnetic_order": "ferromagnetic", "kind_of_order_is_decided_in_this_method": false}, "notes_on_the_results": {"notes": ["The remaining notes are on the crystal's structure and ground state.", "The magnetic order is undecided, since the lowest states are too close to rank with confidence."]}, "run_times": {"this_property": ["Our DFT code, r²SCAN single point with Bader charges (9 atoms, 1,400 k-points, spin-polarised): 91 s on 4 vCPUs (Intel Xeon)."]}}